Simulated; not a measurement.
{"material": "Pmmn TaNi₃(010) on P4/nmm TaMoN(001)", "family": "joints between two conductors", "design": {"substrate": "TaMoN", "film": "TaNi3", "fit": 1}, "method": "One abrupt interface between two stoichiometric slabs in vacuum, at 0 K, with the film strained to the substrate. Indices are on the axes of each space group's standard setting. Each crystal was relaxed beforehand in r²SCAN+rVV10 in VASP. The learned potential PET-MAD ranked its faces and endings, and with D3 chose the arrangement, and but for magnetic metals and some other magnets set the film's thinning and inner displacements and each slab's far face, which DFT holds as they are. r²SCAN+rVV10 in our DFT code (PAW, 480 eV, dipole correction) relaxed up to 6 Å on each side of the interface, and the same atoms of each slab alone, for up to three pairs of endings. The values are those of the pair with the highest work of separation less the cost of its two cuts, which is the potential's less what the bare slabs gain in DFT.", "check_against_measurements": {"summary": "The works were compared with published values for 30 pairs. The 6 pairs of solid elements, whose values rest on estimated surface energies, were 0.27 J/m² off (root mean square), but the 24 of a metal on a carbide, nitride or boride, mostly measured as liquid drops and then raised by 28% (the median by which the solid metals' calculated surface energies exceed their liquids' measured surface tensions), were 1.3 J/m² too high on average, and their differences hardly beat predicting none (1.15 against 1.26 J/m²). The work functions of 41 faces, nearly all of elements, were 0.31 eV off, and 0.11 eV too low on average. Works between other compounds, and the distance, are unchecked. About a fifth of the library was added after this comparison: most of its magnets, ordered alloys and semimetals, every crystal of over 24 atoms, and those with Pr, Nd or a noble gas.", "properties": {"work of separation": {"bar": "missed, with an error in a change of 1.18 J/m², against a bar of 0.45 and 1.44 for predicting no change", "least_change_taken_as_resolved": "1.45 J/m²"}, "contact potential": {"bar": "missed, with an error in a change of 0.41 eV, against a bar of 0.30 and 0.82 for predicting no change", "least_change_taken_as_resolved": "0.45 eV"}}}, "warnings": ["Nothing tests how far the two crystals would react in time, or whether this interface could be grown. Other faces, endings or oxygen contents can give very different values."], "substrate": {"formula": "TaMoN", "space_group": "P4/nmm", "lattice_lengths_A": [3.072, 3.072, 7.81], "face": "(001)", "cells_in_the_ending": 1, "outer_planes_before_relaxing": "N, Ta at 0.3 Å, Mo at 2.2 Å", "on_the_relaxed_bare_face": "each element's outermost atom lies at a depth of 0.0 Å for N, 0.4 Å for Ta and 2.2 Å for Mo", "bare_work_function_eV": 2.74}, "film": {"formula": "TaNi3", "space_group": "Pmmn", "lattice_lengths_A": [4.198, 5.043, 4.493], "face": "(010)", "cells_in_the_ending": 1, "outer_planes_before_relaxing": "TaNi, Ni₂ at 1.3 Å, TaNi at 2.5 Å", "on_the_relaxed_bare_face": "each element's outermost atom lies at a depth of 0.0 Å for Ni and 0.2 Å for Ta", "note": "The lattice lengths are the unstrained crystal's, and the bare levels the strained film's.", "bare_work_function_eV": 3.86}, "fit": "1 cell of TaNi₃(010) on 2 of TaMoN(001), with [001] along [110], in 18.9 Å² and 44 atoms; the film is strained by +3.5% and −3.3% in the plane and +0.5% along its normal", "values": {"work_of_separation_J_per_m2": 3.8, "shortest_distance_across_A": 1.97, "contact_potential_eV": 1.12}, "standard_errors": {"work_of_separation_J_per_m2": 0.11, "contact_potential_eV": 0.44, "shortest_distance_across_A": 0.04}, "definitions": {"work_of_separation_J_per_m2": "The energy to part the interface into two relaxed slabs, with the film still strained.", "shortest_distance_across_A": "The shortest distance between an atom of the substrate and one of the film.", "contact_potential_eV": "The film's work function less the substrate's, on the bare faces that join.", "standard_errors": "Rough allowances for tied endings, a field in a slab, charge in r²SCAN's bands or a semimetal's gap on the k-mesh. They aren't statistical, and leave out the method's own error."}, "search": ["the learned potential PET-MAD, with D3's dispersion, relaxed 30 placings of 3 pairs of endings, and has a work of separation of 3.71 J/m² for this one", "TaMoN ends, before relaxing and in one cell of its face, in N, Ta at 0.3 Å, Mo at 2.2 Å", "TaNi₃ ends, before relaxing and in one cell of its face, in TaNi, Ni₂ at 1.3 Å, TaNi at 2.5 Å"], "other_endings": ["in the same DFT with TaNi₃ ending in Ni₂, TaNi at 1.3 Å, Ni₂ at 2.5 Å, which ranks 0.22 J/m² behind: contact potential +2.01 eV and work of separation 3.57 J/m², with a bare work function of 4.75 eV for TaNi₃ and Ni–N nearest across (its joined cell's furthest atom, of N, moved 0.10 Å)", "in the same DFT with TaNi₃ ending in Ni, TaNi at 1.3 Å, Ni₂ at 2.5 Å (the cut goes through a plane of Ni₂, and leaves it partly filled, with Ni), which ranks 0.67 J/m² behind: contact potential +1.60 eV and work of separation 3.36 J/m², with a bare work function of 4.34 eV for TaNi₃ and Ni–N nearest across (its joined cell's furthest atom, of Ni, moved 0.51 Å)", "another pair of endings ties with the first, in this ranking or in the potential's alone, so its values could have come first"], "bonding": "shortest distance across 1.97 Å (Ni–N, the film's atom first); contacts within 1.17 times their covalent radii and 0.7 Å of both atoms' shortest: Ni–N 5.3 per nm² at 1.97 Å, Ta–N 5.3 per nm² at 2.09 Å, Ni–Ta 10.6 per nm² at 2.65–3.40 Å", "structure": {"cell_A": [[3.072, 3.072, 0.0], [-3.072, 3.072, 0.0], [0.0, 0.0, 40.32]], "symbols": "N Ta Mo Mo Ta N N Ta Mo Mo Ta N N Ta Mo Mo Ta N N Ta Mo Mo Ta N Ni Ni Ta Ni Ni Ni Ta Ni Ni Ni Ta Ni Ni Ni Ta Ni Ni Ni Ta Ni", "substrate_atoms": 24, "positions_from_the_learned_potential_A": [[-0.0, 1.53, 6.77], [-1.54, 3.07, 7.13], [-0.0, 1.53, 8.96], [-1.54, 3.07, 10.45], [-0.0, 1.54, 12.28], [-1.54, 3.07, 12.62], [-0.0, 1.54, 14.54], [-1.54, 3.07, 14.88], [-0.0, 1.54, 16.71], [-1.54, 3.07, 18.17], [-0.02, 1.52, 20.15], [-1.58, 3.03, 20.27], [-0.0, 4.6, 6.77], [1.53, 3.07, 7.13], [-0.0, 4.6, 8.96], [1.53, 3.07, 10.45], [-0.0, 4.61, 12.28], [1.54, 3.07, 12.62], [-0.0, 4.61, 14.54], [1.54, 3.07, 14.88], [-0.0, 4.61, 16.71], [1.53, 3.07, 18.25], [-0.02, 4.6, 20.12], [1.53, 3.07, 20.39], [0.33, 4.95, 33.53], [-0.22, 1.34, 33.55], [1.33, 2.87, 32.37], [-1.25, 3.37, 32.46], [-0.19, 1.36, 31.09], [0.35, 4.96, 31.11], [-1.17, 3.45, 29.89], [1.39, 2.94, 29.87], [0.35, 4.97, 28.59], [-0.19, 1.35, 28.62], [1.32, 2.87, 27.36], [-1.24, 3.38, 27.34], [-0.19, 1.35, 26.08], [0.34, 4.96, 26.08], [-1.18, 3.43, 24.76], [1.39, 2.93, 24.87], [0.33, 4.94, 23.47], [-0.19, 1.35, 23.55], [1.33, 2.88, 22.45], [-1.24, 3.37, 22.17]], "relaxed_positions_A": [[-0.0, 1.53, 6.77], [-1.54, 3.07, 7.13], [-0.0, 1.53, 8.96], [-1.54, 3.07, 10.45], [0.0, 1.54, 12.28], [-1.54, 3.07, 12.62], [0.0, 1.54, 14.54], [-1.54, 3.07, 14.88], [-0.01, 1.53, 16.71], [-1.54, 3.07, 18.19], [-0.03, 1.51, 20.15], [-1.6, 3.01, 20.3], [-0.0, 4.6, 6.77], [1.53, 3.07, 7.13], [-0.0, 4.6, 8.96], [1.53, 3.07, 10.45], [0.0, 4.61, 12.28], [1.54, 3.07, 12.62], [0.0, 4.61, 14.54], [1.54, 3.07, 14.88], [-0.0, 4.61, 16.71], [1.52, 3.06, 18.25], [-0.03, 4.58, 20.13], [1.53, 3.06, 20.37], [0.36, 4.97, 33.53], [-0.19, 1.36, 33.55], [1.35, 2.89, 32.37], [-1.23, 3.39, 32.47], [-0.17, 1.38, 31.09], [0.37, 4.98, 31.11], [-1.15, 3.47, 29.89], [1.41, 2.96, 29.87], [0.37, 4.99, 28.6], [-0.17, 1.37, 28.62], [1.34, 2.88, 27.35], [-1.22, 3.4, 27.34], [-0.17, 1.37, 26.07], [0.37, 4.99, 26.08], [-1.15, 3.46, 24.77], [1.41, 2.95, 24.87], [0.36, 4.98, 23.49], [-0.18, 1.36, 23.54], [1.35, 2.89, 22.45], [-1.21, 3.4, 22.19]], "largest_force_eV_per_A": 0.061}, "run_times": ["structure search with the learned potential PET-MAD and D3 (44 atoms): 99 s on 16 vCPUs (Intel Xeon).", "r²SCAN+rVV10 relaxation of a slab in our DFT code, 7 runs (20 to 44 atoms): 40 to 144 s each on 16 vCPUs (AMD EPYC, Intel Xeon).", "r²SCAN+rVV10 single point of a slab in our DFT code, 7 runs (20 to 44 atoms): 39 to 245 s each on 16 vCPUs (Intel Xeon)."]}